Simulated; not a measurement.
{"property": "how strain changes a hop's barrier", "host": "silicon", "formula": "Si", "defect": "an interstitial Cu", "symbol": "Cu_i", "method": "Plane-wave PAW DFT, in a supercell of 256 sites with one k-point away from Γ, Gaussian smearing of 0.01 eV and no symmetry, at 0 K and without vibrations, dispersion or spin–orbit coupling. The starts are the lowest form and the highest saddle of the lowest path for long-range travel that a search with elastic bands had found in r²SCAN, without strain and with an older build. r²SCAN relaxed the atoms to 0.005 eV/Å without strain, and to 0.01 at each strain of the series. The saddle, to twice those forces, came from a minimum-mode search that tested its curvature and order once but not its ends, and was mostly followed by relaxations across that mode and our own Newton steps along it. HSE06 and PBEsol each moved the atoms again, without strain. Each method has its own lattice and elastic constants, and its cutoff's middle is 450 eV in r²SCAN, 390 eV in HSE06 and 390 eV in PBEsol. Each relaxed cell was searched for lower electronic states. A strained one starts from the unstrained structure and magnetic order, so another form may come lower under strain. Dipoles come from the stress less the perfect supercell's, averaged over the defect's own symmetry. Charged formation energies have Kumagai and Oba's correction, with r²SCAN's static permittivity and its slope in the strain. Their dipoles take the band edge's own slope, in place of the program's estimated offset. A barrier is a plain difference of energies.", "known_error": "This kind missed its check against measurements. The main methods missed five measured migration volumes, all small, by 93% of their mean size on average. Only one was in a host with a gap, germanium, where r²SCAN has the right sign but over twice the size. No saddle's anisotropy was checked. A migration volume can depend on the supercell's size, mostly in oxides and Ge. In r²SCAN a larger supercell changed 13 of 77 migration volumes by over 10% and 0.5 Å³, with a median of 19% among those. Ten of them were among the 32 in oxides, and two among the five in Ge.", "definitions": "Strain and stress are positive in tension. The conventional cell's a lies along x and its b in the plane of x and y, and tensors are listed as xx, yy, zz, yz, xz and xy. The elastic dipole is minus the formation energy's slope in the strain, with the atoms' chemical potentials fixed. The relaxation volume is that energy's slope in the pressure, where 1 Å³ is 6.24 meV/GPa. It's the crystal's change of volume at a fixed number of sites. An atom's listed neighbours are only its nearest, and may leave out bonds that are over about a tenth longer. A charged defect's values depend on where its electrons go, and have the Fermi level tied to the valence band's top unless they name the conduction band. Where a strain splits either edge, dipoles and slopes take its mean. The barrier is the saddle's energy over the lowest form's, which needn't lie beside it, and leaves out the defect's formation. The migration dipole is the saddle's less the mean over the lowest form's orientations, and a positive migration volume means that pressure raises the barrier. Under biaxial strain the crystal is a film on the named plane with a free face, and under uniaxial stress a bar along the named direction with free sides, both by linear elasticity. Planes or directions that are alike in r²SCAN are listed apart where another method tells them apart. They may be alike only by chance. Otherwise that method's state has less symmetry, or a slight distortion was averaged away in r²SCAN, and then which of them is singled out is arbitrary. Slopes are for the printed orientation under each equivalent plane or direction. The series takes at each sign the one that lowers the energy most, as if the defect could turn, and does so for the form and the saddle separately, so it gives the easiest copy of this hop, which needn't be enough for long-range travel. The barrier's slopes hold only while a strain splits the lowest form's orientations by less than kT.", "notes": ["This charge needn't be the stable one at a given Fermi level."], "host_crystal": {"space_group": "Fd-3m", "a_b_c_Å": {"r²SCAN": [5.444, 5.444, 5.444], "HSE06": [5.439, 5.439, 5.439], "PBEsol": [5.432, 5.432, 5.432]}, "volume_per_atom_Å3": {"r²SCAN": 20.17, "HSE06": 20.11, "PBEsol": 20.04}, "bulk_modulus_GPa": {"r²SCAN": 97, "HSE06": 98, "PBEsol": 94}, "elastic_constants_in_r²SCAN_GPa": {"C11": 168, "C12": 61, "C44": 81}, "band_gap_eV": {"r²SCAN": 0.77, "HSE06": 1.14, "PBEsol": 0.47}, "gap_under_pressure_meV_per_GPa": {"r²SCAN": -17.7, "HSE06": -17.8, "PBEsol": -18.8}}, "lowest_form": {"charge": 1, "net_spin_μB": 0, "structure_in_r²SCAN": {"point_group_within_0.04_Å": "-43m", "in_words": "One Cu lies between the sites, with 4 Si at 2.42 to 2.43 Å and 6 Si at 2.74 to 2.75 Å.", "nearest_atoms_Å": ["Cu 0.00 0.00 0.00", "Si -1.40 1.40 -1.40", "Si -1.40 -1.40 1.40", "Si 1.40 1.40 1.40", "Si 1.40 -1.40 -1.40", "Si 0.00 0.00 -2.74", "Si 0.00 -2.74 0.00", "Si 2.74 0.00 0.00", "Si -2.74 0.00 0.00", "Si 0.00 2.74 0.00", "Si 0.00 0.00 2.75"]}, "Bader_charges_and_volumes_in_r²SCAN": "Cu +0.21 e and 12.3 Å³", "elastic_dipole_eV": {"r²SCAN": [3.3, 3.3, 3.3, 0.0, 0.0, 0.0], "HSE06": [3.8, 3.8, 3.8, 0.0, 0.0, 0.0], "PBEsol": [3.1, 3.1, 3.1, 0.0, 0.0, 0.0]}, "relaxation_volume_Å3": {"r²SCAN": 5.5, "HSE06": 6.3, "PBEsol": 5.4}, "relaxation_volume_with_the_Fermi_level_at_the_conduction_band_Å3": {"r²SCAN": 2.7, "HSE06": 3.4, "PBEsol": 2.4}}, "saddle": {"charge": 1, "net_spin_μB": 0, "structure_in_r²SCAN": {"point_group_within_0.04_Å": "-3m", "in_words": "One Cu lies between the sites, with 6 Si at 2.35 Å.", "nearest_atoms_Å": ["Cu 0.00 0.00 0.00", "Si -0.71 2.13 0.71", "Si -2.13 0.71 -0.71", "Si 0.71 0.71 2.13", "Si -0.71 -0.71 -2.13", "Si 2.13 -0.71 0.71", "Si 0.71 -2.13 -0.71"]}, "Bader_charges_and_volumes_in_r²SCAN": "Cu -0.02 e and 13.4 Å³", "elastic_dipole_eV": {"r²SCAN": [5.6, 5.6, 5.6, 0.0, 0.0, 0.0], "HSE06": [6.0, 6.0, 6.0, 0.3, 0.3, -0.3], "PBEsol": [5.4, 5.4, 5.4, 0.1, 0.1, -0.1]}, "relaxation_volume_Å3": {"r²SCAN": 9.3, "HSE06": 9.7, "PBEsol": 9.2}, "relaxation_volume_with_the_Fermi_level_at_the_conduction_band_Å3": {"r²SCAN": 6.5, "HSE06": 6.9, "PBEsol": 6.1}}, "hop": {"largest_moves_between_its_ends": "Cu by (1.4, 1.3, -1.4) Å", "barrier_eV": {"r²SCAN": 0.06, "HSE06": 0.15, "PBEsol": 0.13}, "migration_dipole_eV": {"r²SCAN": [2.3, 2.3, 2.3, 0.0, 0.0, 0.0], "HSE06": [2.1, 2.1, 2.1, 0.3, 0.3, -0.3], "PBEsol": [2.2, 2.2, 2.2, 0.1, 0.1, -0.1]}, "migration_volume_Å3": {"r²SCAN": 3.8, "HSE06": 3.5, "PBEsol": 3.8}, "slopes_of_the_barrier": {"meV_per_%_of_biaxial_strain": {"(0 0 1), (0 1 0), (1 0 0)": {"r²SCAN": -29, "HSE06": -27, "PBEsol": -27}}, "meV_per_%_of_strain_under_uniaxial_stress": {"[1 1 0], [1 0 -1], [0 1 -1]": {"r²SCAN": -13, "HSE06": -9, "PBEsol": -11}, "[1 -1 0], [0 1 1], [1 0 1]": {"r²SCAN": -14, "HSE06": -16, "PBEsol": -13}}}, "classical_rates_with_an_assumed_prefactor_of_1e13_per_s": {"at_400_°C": "A method's barrier is under 3 kT, so such a rate doesn't apply.", "at_1000_°C": "A method's barrier is under 3 kT, so such a rate doesn't apply."}}, "agreement_of_the_methods": "Each of the defect's volumes and slopes has 3 methods. Of the 8 that aren't close to zero, they agree on every sign, and their range is a median 13% of the largest size.", "series_in_r²SCAN": {"hydrostatic_pressure": {"volume_change_%": [-1.5, 0.0, 1.5], "pressure_GPa": [1.5, 0.0, -1.4], "lowest_form": {"mean_distance_from_Cu_to_its_4_nearest_Si_Å": [2.418, 2.426, 2.435]}, "saddle": {"mean_distance_from_Cu_to_its_6_nearest_Si_Å": [2.345, 2.355, 2.364]}, "barrier_eV": [0.097, 0.061, 0.027]}, "biaxial_strain_on_(0 0 1)_unless_another_is_named": {"strain_%": [-2.0, -1.0, 0.0, 1.0, 2.0], "stress_GPa": [-3.91, -1.9, 0.0, 1.78, 3.46], "volume_change_per_unit_strain": 1.27, "lowest_form": {"mean_distance_from_Cu_to_its_4_nearest_Si_Å": [2.412, 2.419, 2.426, 2.433, 2.441]}, "saddle": {"mean_distance_from_Cu_to_its_6_nearest_Si_Å": [2.34, 2.347, 2.355, 2.362, 2.37]}, "barrier_eV": [0.128, 0.093, 0.061, 0.034, 0.012]}, "uniaxial_stress_along_[1 1 0]_unless_another_is_named": {"strain_%": [-1.0, 0.0, 1.0], "stress_GPa": [-1.76, 0.0, 1.69], "volume_change_per_unit_strain": 0.59, "lowest_form": {"mean_distance_from_Cu_to_its_4_nearest_Si_Å": [2.423, 2.426, 2.43]}, "saddle": {"direction": ["[1 1 0]", null, "[1 -1 0]"], "mean_distance_from_Cu_to_its_6_nearest_Si_Å": [2.353, 2.355, 2.361]}, "barrier_eV": [0.075, 0.061, 0.048]}}, "run_times": ["r²SCAN relaxation and search for lower states of the perfect supercell, in the DFT code (256 atoms): 158 s on 16 vCPUs (AMD EPYC).", "r²SCAN relaxation and search for lower states, in the DFT code (257 atoms): 226 s on 16 vCPUs (AMD EPYC).", "r²SCAN relaxations and searches for lower states under strain of the perfect supercell, in the DFT code, 4 runs (256 atoms): 170 to 331 s each on 16 vCPUs (AMD EPYC).", "r²SCAN relaxations and searches for lower states under strain, in the DFT code (257 atoms): 1,178 s on 16 vCPUs (AMD EPYC).", "r²SCAN saddle search and search for lower states, in the DFT code (257 atoms): 527 s on 16 vCPUs (AMD EPYC).", "r²SCAN saddle searches and searches for lower states under strain, in the DFT code (257 atoms): 1,174 s on 16 vCPUs (AMD EPYC).", "HSE06 relaxation and search for lower states of the perfect supercell, in the DFT code (256 atoms): 30 s on one H200.", "HSE06 relaxation and search for lower states, in the DFT code (257 atoms): 48 s on one H200.", "HSE06 saddle search and search for lower states, in the DFT code (257 atoms): 41 s on one H200.", "PBEsol relaxation and search for lower states of the perfect supercell, in the DFT code (256 atoms): 60 s on 16 vCPUs (AMD EPYC).", "PBEsol relaxation and search for lower states, in the DFT code (257 atoms): 78 s on 16 vCPUs (AMD EPYC).", "PBEsol saddle search and search for lower states, in the DFT code (257 atoms): 107 s on 16 vCPUs (AMD EPYC)."]}